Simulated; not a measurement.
{"formula": "MgZn2Se3", "space_group": "Cc", "property": "point defect", "of": {"defect": "interstitial H"}, "method": {"name": "HSE06 supercell at one k-point, with the atoms held where r²SCAN left them after a search in PBEsol, and corrected for its size", "program": "VASP 6.6.1, with our DFT code for the band gap and the permittivities, and pydefect 0.10.1 for the correction", "known_error": "Hydrogen's levels were 0.09 eV from measured ones on average in eight semiconductors."}, "notes": ["Charges from +1 to −1 were calculated, in a supercell of 48 atoms whose images lie 10.8 Å apart. There, at one mean-value k-point, away from Γ, VASP relaxed eleven defect structures with PBEsol, and then, with r²SCAN, the best at each charge that the defect held. A relaxation stops, often at its first step in the second functional, once it is predicted to gain under 4 meV more in the first or 8 meV in the second, and that gain is counted. One that runs out of steps may have up to 50 meV left. The size correction (after Kumagai and Oba) uses a static permittivity of 8.4 to 8.5 by axis.", "Only its likeliest places were calculated, so a lower one may have been missed. Only the nearest neighbours are listed, so longer bonds may be left out.", "The remaining notes are on the crystal's structure and ground state.", "The gap in r²SCAN is typically 20 to 30% too narrow, by our tests."], "caution": "Some of these results are doubtful; see the notes after them.", "values": {"host_band_gap_eV": 2.78, "stable_charges": [1, -1], "transition_levels": [{"charges": "+1/-1", "above_valence_band_eV": 1.68, "below_conduction_band_eV": 1.11}]}, "structure": {"cell": {"a": 7.051, "b": 12.238, "c": 7.042, "beta": 109.34}, "sites": [["Mg", "4a", 0, 0.0856, 0], ["Zn", "4a", 0.0007, 0.2527, 0.5005], ["Zn", "4a", 0.0019, 0.4172, 0.0005], ["Se", "4a", 0.37, 0.411, 0.1162], ["Se", "4a", 0.3714, 0.2432, 0.629], ["Se", "4a", 0.3861, 0.0824, 0.1296]], "relaxed_in": "r²SCAN", "starting_structure": "a calculated one from the Alexandria database"}, "ground_state": {"method": "r²SCAN", "program": "our DFT code", "energy_above_hull_meV_per_atom": 13, "magnetic_order": "none"}, "notes_on_the_results": {"notes": ["VASP then ran HSE06 on four of the defect's structures and on the perfect cell, with the atoms held. Those are the states that were stable in r²SCAN or might become so, and the hybrid hasn't tested any other charge. The valence-band top is the perfect cell's highest level, moved by r²SCAN's step from its k-point to the true top, and the gap of 2.8 eV is HSE06's by our DFT code.", "As the Fermi level rises through the gap, the defect's charge goes from +1 to −1. (+1/−1) lies 1.68 eV above the valence-band top and 1.11 eV below the conduction-band bottom. It takes more than one electron at once (negative U), and there the charge 0 lies 0.69 eV higher.", "Counting from the valence-band top, the study from r²SCAN's energies, in the same gap, has (+1/−1) at 1.60 eV.", "At a charge of +1, it has 1 Se at 1.49 Å. At a charge of −1, it has 1 Zn at 1.75 Å and 2 Mg at 2.06 Å, and one Zn atom has moved 0.8 Å towards it.", "HSE06 often makes so wide a gap too narrow, by a few tenths of an eV or, in the widest, by over 2 eV, so levels may lie further from one edge or both than is given, and one just inside the true gap may be missed."]}, "run_times": {"this_property": ["Our DFT code, r²SCAN single point (12 atoms, 36 k-points): 13 s on 4 vCPUs (AMD EPYC).", "Our DFT code, HSE06 single point (12 atoms, 36 k-points): 69 s on 16 vCPUs (AMD EPYC).", "Our DFT code, r²SCAN single point with band energies (12 atoms, 4×4×4 k-mesh, bands at 4 k-points): 18 s on 4 vCPUs (AMD EPYC).", "Our DFT code, r²SCAN DFPT Γ-point phonons, permittivity and Born charges with their ground state (12 atoms, 60 k-points, 5×5×5 k-mesh for the density and further k-points of its own for the field's response): 1.8 min on 16 vCPUs (AMD EPYC).", "pydefect, finite-size charge corrections, 17 runs: 2 to 4 s each on 4 vCPUs (AMD EPYC), summing to 53 s.", "Its runs, timed or not, include those on the perfect crystal, and the semilocal search for the defect's structures."]}}